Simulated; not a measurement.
{"formula": "CdS2", "space_group": "Pa-3", "property": "Bader charges", "method": {"name": "r²SCAN, with Bader's analysis of the density", "program": "our DFT code", "known_error": "In our tests on over 100 crystals, our DFT code's and VASP's mean charges of an element differed by 0.01 e in the median, and by about 0.3 e at most, in perchlorates, where our DFT code's match a calculation with all the electrons."}, "notes": ["A Bader charge is not an oxidation state: in a salt it's usually smaller, and in an alloy it also counts how the atoms share the space.", "Our own script averages the atoms' charges, and gives any maximum of the density on a bond between two like atoms of a non-metal or metalloid to those atoms.", "The remaining notes are on the crystal's structure and ground state.", "The gap in r²SCAN is typically 20 to 30% too narrow, by our tests."], "values": {"mean_charges_e": {"Cd": 1.01, "S": -0.5}, "mean_basin_volumes_Å3": {"Cd": 16.9, "S": 23.5}}, "structure": {"cell": {"a": 6.346}, "sites": [["Cd", "4a", 0, 0, 0], ["S", "8c", 0.4054, 0.4054, 0.4054]], "relaxed_in": "r²SCAN", "starting_structure": "a calculated one from the Materials Project"}, "ground_state": {"method": "r²SCAN", "program": "our DFT code", "energy_above_hull_meV_per_atom": 51, "magnetic_order": "none"}, "run_times": {"this_property": ["Our DFT code, r²SCAN single point with Bader charges (12 atoms, 250 k-points): 12 s on 4 vCPUs (AMD EPYC)."]}}